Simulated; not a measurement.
{"formula": "PbGaO2Cl", "space_group": "P2_1/m", "property": "Bader charges", "method": {"name": "r²SCAN+rVV10, with Bader's analysis of the density", "program": "our DFT code", "known_error": "In our tests on over 100 crystals, our DFT code's and VASP's mean charges of an element differed by 0.01 e in the median, and by about 0.3 e at most, in perchlorates, where our DFT code's match a calculation with all the electrons."}, "notes": ["Sites are numbered by element in the order of the structure's list, and are given only where an element's atoms differ by 0.05 e or more.", "A Bader charge is not an oxidation state: in a salt it's usually smaller, and in an alloy it also counts how the atoms share the space.", "Our own script averages the atoms' charges, and gives any maximum of the density on a bond between two like atoms of a non-metal or metalloid to those atoms.", "The values leave out spin–orbit coupling.", "The remaining notes are on the crystal's structure and ground state.", "The gap in r²SCAN+rVV10 is typically 20 to 30% too narrow, by our tests.", "With spin–orbit coupling a gap in r²SCAN+rVV10 is usually too narrow, so it needn't be nearer the real one than the gap without."], "caution": "The crystal's structure or ground state is in some doubt; see the notes after the results.", "values": {"mean_charges_e": {"Pb": 1.36, "Ga": 1.9, "O": -1.29, "Cl": -0.68}, "charges_of_unlike_sites_e": {"O1": -1.27, "O2": -1.32}, "mean_basin_volumes_Å3": {"Pb": 24.8, "Ga": 8.7, "O": 14.0, "Cl": 30.5}}, "structure": {"cell": {"a": 6.313, "b": 3.83, "c": 7.608, "beta": 90.5}, "sites": [["Pb", "2e", 0.2265, 0.25, 0.1017], ["Ga", "2e", 0.0766, 0.25, 0.6334], ["O", "2e", 0.9746, 0.25, 0.8641], ["O", "2e", 1.018, 0.25, 0.3875], ["Cl", "2e", 0.4261, 0.25, 0.6845]], "relaxed_in": "r²SCAN+rVV10", "starting_structure": "a calculated one from the Alexandria database"}, "ground_state": {"method": "r²SCAN+rVV10", "program": "our DFT code", "energy_above_hull_meV_per_atom": 125, "magnetic_order": "none"}, "notes_on_the_results": {"notes": ["The remaining notes are on the crystal's structure and ground state.", "The crystal's relaxation moved far from the starting structure."]}, "run_times": {"this_property": ["Our DFT code, r²SCAN+rVV10 single point with Bader charges (10 atoms, 210 k-points): 29 s on 4 vCPUs (Intel Xeon)."]}}